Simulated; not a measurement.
{"formula": "HgTe", "space_group": "P3_221", "property": "point defect", "of": {"defect": "F on Te's site"}, "method": {"name": "HSE06 supercell at one k-point, with the atoms held where r²SCAN+rVV10 left them after a search in PBEsol, and corrected for its size", "program": "VASP 6.6.1, with our DFT code for the band gap and the permittivities, and pydefect 0.10.1 for the correction", "known_error": "Twenty donors' levels were 0.13 eV from measured ones on average, but the eight deeper than 0.1 eV were 0.3 off and the worst 1.2."}, "notes": ["Charges from +1 to −1 were calculated, in a supercell of 54 atoms whose images lie 13.0 Å apart. There, at one mean-value k-point, away from Γ, VASP relaxed nine defect structures with PBEsol, and then, with r²SCAN+rVV10, the best at each charge that the defect held. A relaxation stops, often at its first step in the second functional, once it is predicted to gain under 4 meV more in the first or 8 meV in the second, and that gain is counted. One that runs out of steps may have up to 50 meV left. The size correction (after Kumagai and Oba) uses a static permittivity of 28 to 42 by axis.", "Only the nearest neighbours are listed, so longer bonds may be left out.", "The remaining notes are on the crystal's structure and ground state.", "Without spin–orbit coupling, a narrow gap in r²SCAN+rVV10 of a compound of Sb, Te, Hg or Tl can be too wide as well as too narrow."], "structure": {"cell": {"a": 4.558, "c": 10.284}, "sites": [["Hg", "3a", 0.3374, 0, "2/3"], ["Te", "3b", 0.4695, 0, "1/6"]], "relaxed_in": "r²SCAN+rVV10", "starting_structure": "a calculated one from the Materials Project"}, "values": {"host_band_gap_eV": 0.95, "stable_charges": [1, -1], "transition_levels": [{"charges": "+1/-1", "above_valence_band_eV": 0.6, "below_conduction_band_eV": 0.35}]}, "ground_state": {"method": "r²SCAN+rVV10", "program": "our DFT code", "energy_above_hull_meV_per_atom": 9, "magnetic_order": "none"}, "notes_on_the_results": {"notes": ["VASP then ran HSE06 on three of the defect's structures and on the perfect cell, with the atoms held. Those are the states that were stable in r²SCAN or might become so, and the hybrid hasn't tested any other charge. The valence-band top is the perfect cell's highest level, moved by r²SCAN's step from its k-point to the true top, and the gap of 1.0 eV is HSE06's by our DFT code. These values leave out spin–orbit coupling, which narrows the ground state's gap by 0.04 eV.", "As the Fermi level rises through the gap, the defect's charge goes from +1 to −1. (+1/−1) lies 0.60 eV above the valence-band top and 0.35 eV below the conduction-band bottom. It takes more than one electron at once (negative U), and there the charge 0 lies 0.35 eV higher by a hydrogen-like estimate.", "Counting from the valence-band top, the study from r²SCAN+rVV10's energies, in the same gap, has (+1/−1) at 0.41 eV.", "At a charge of +1, it has 2 Hg at 2.32 Å, where Te had 4 Hg at 2.73 to 3.19 Å (of which 2 Hg are now 3.84 Å away), and lies 1.2 Å off the site. At a charge of −1, it has 4 Hg at 2.45 to 2.97 Å, where Te had 4 Hg at 2.73 to 3.19 Å (of which 2 Hg are now 3.31 to 4.13 Å away), and lies 1.3 Å off the site, and one Hg atom has moved 1.3 Å off its site.", "The remaining notes are on the crystal's structure and ground state.", "The crystal lies 9 meV per atom above another structure of this formula, a measured one (COD 1537778) in space group F-43m."]}, "run_times": {"this_property": ["Our DFT code, r²SCAN single point, 2 runs (6 atoms): 9 s (75 k-points) and 18 s (243 k-points) on 4 vCPUs (Intel Xeon Platinum 8488C).", "Our DFT code, r²SCAN single point with band energies, 3 runs (6 atoms, 144 k-points): from 12 s (bands at 18 k-points) to 29 s (bands at 113 k-points) on 4 vCPUs, summing to 59 s.", "Our DFT code, HSE06 single point with band energies (6 atoms, 108 k-points, bands at 4 k-points): 56 s on 16 vCPUs (AMD EPYC).", "Our DFT code, r²SCAN DFPT Γ-point phonons, permittivity and Born charges with their ground state (6 atoms, 144 k-points, 576-point k-mesh for the density and further k-points of its own for the field's response): 76 s on 16 vCPUs (AMD EPYC).", "pydefect, finite-size charge corrections, 10 runs: 2 to 3 s each on 4 vCPUs (AMD EPYC), summing to 24 s.", "Its runs, timed or not, include those on the perfect crystal, and the semilocal search for the defect's structures."]}}